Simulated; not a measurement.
{"formula": "CaAuF4", "space_group": "I4/mcm", "property": "relaxed structure and formation energy", "method": {"name": "r²SCAN", "program": "dft", "known_error": "On oxides and halides in our tests, it missed measured formation enthalpies by 0.07 eV per atom and volumes by 1% on average. Its competing phases and elements may have used any of our builds. Put on one zero, their energies agreed within 0.13 meV per atom in nine of ten, but about one magnetic run in fifty ended in another state."}, "notes": ["A learned potential took the relaxation's first steps, and DFT finished it. No distortion of lower symmetry was looked for, except any that an order of spins or orbitals brings, so the crystal may be unstable against one.", "The values with spin–orbit coupling rest on a further run, with no atom moved and the spins started along c. All the others leave it out.", "The hull is built from a list of measured and predicted phases of these elements, in the same method. Most of those were relaxed by a learned potential and then loosely by DFT, which in a few left the potential's cell as it was.", "In our tests the cohesive energies of 22 transition metals missed by 0.4 eV per atom on average, and a compound carries its elements' errors in proportion.", "The formation energy is relative to fcc Ca, fcc Au and F₂ molecules.", "Our list of phases has no other structure of this formula, so none was compared.", "Its gap is called direct or indirect in the zone of the magnetic cell, which is twice as large as the crystal's primitive cell and folds its bands.", "With spin–orbit coupling a gap in r²SCAN is usually too narrow, so it needn't be nearer the real one than the gap without.", "r²SCAN can choose the wrong magnetic order, or give one to a crystal that really has none."], "caution": "Some of these results are doubtful; see the notes after them.", "values": {"formation_energy_eV_per_atom": -2.62, "energy_above_hull_meV_per_atom": 63, "cohesive_energy_eV_per_atom": 4.12, "band_gap_eV": 1.51, "gap_is_direct": false, "least_direct_gap_eV": 1.54, "density_g_per_cm3": 6.14, "volume_Å3_per_atom": 14.12, "magnetic_order": "antiferromagnetic", "kind_of_order_is_decided_in_this_method": true, "net_moment_μB_per_formula_unit": 0.0, "formation_energy_with_spin_orbit_eV_per_atom": -2.621, "band_gap_with_spin_orbit_eV": 1.4, "dimensions_of_bonding": 3, "is_polar": false, "nearest_neighbours_Å": {"Au–F": 2.12, "Ca–F": 2.36}, "neighbours": {"Ca": "8 F at 2.36 Å", "Au": "4 F at 2.12 Å [AuF₄ square, angles 87 to 93°]", "F": "1 Au at 2.12 Å and 2 Ca at 2.36 Å"}, "shortest_distances_of_other_pairs_Å": {"Ca–Ca": 3.91, "Au–Au": 3.91, "Ca–Au": 3.92}, "lowest_mixture_of_other_formulas": [{"formula": "CaAu2F8", "space_group": "P4/mcc", "share_of_atoms": 0.611, "formation_energy_eV_per_atom": -2.074, "structure_is_by_analogy": true}, {"formula": "CaF2", "space_group": "Fm-3m", "share_of_atoms": 0.333, "formation_energy_eV_per_atom": -4.245, "structure_is_from": "the Materials Project"}, {"formula": "Au", "share_of_atoms": 0.056}], "energy_above_that_mixture_meV_per_atom": 63}, "structure": {"cell": {"a": 5.525, "c": 11.099}, "sites": [["Ca", "4a", 0, 0, 0.25], ["Au", "4d", 0, 0.5, 0], ["F", "16l", 0.1859, 0.6859, 0.1388]], "relaxed_in": "r²SCAN", "before_relaxation": {"source": "a calculated one from the Alexandria database", "space_group": "I4/mcm", "cell": {"a": 5.634, "c": 11.204}, "sites": [["Ca", "4a", 0, 0, 0.25], ["Au", "4d", 0, 0.5, 0], ["F", "16l", 0.1861, 0.6861, 0.1389]]}}, "notes_on_the_results": {"notes": ["Through its 8 F, Ca shares edges with 4 Ca, and corners with 8 Au. Through its 4 F, Au shares corners with 8 Ca.", "The relaxed crystal is itself among the listed phases, one built by analogy with a form of CaCuF₄.", "Without a U, the gap in r²SCAN of a compound with moments on an open d shell can be several times too narrow."]}, "run_times": {"relaxation_and_ground_state": ["The learned potential PET-MAD, first guess at the structure, which DFT may not use (12 atoms): 15 s on 4 vCPUs (Intel Xeon).", "r²SCAN single point, 11 runs: from 6 s (12 atoms, 75 k-points, spin-polarised, light settings) to 15 s (24 atoms, 32 k-points, spin-polarised, light settings) on 4 vCPUs (AMD EPYC), summing to 1.8 min.", "r²SCAN relaxation (12 atoms, 75 k-points, spin-polarised, 5 steps): 11 s on 4 vCPUs (AMD EPYC).", "r²SCAN single point, 2 runs (24 atoms, spin-polarised): 9 s (32 k-points, light settings) and 11 s (128 k-points) on 16 vCPUs (AMD EPYC).", "r²SCAN single point (12 atoms, 256 k-points, spin-polarised): 16 s on 4 vCPUs (AMD EPYC).", "r²SCAN single point with band energies, 2 runs (24 atoms, 128 k-points, spin-polarised): 19 s (bands at 25 k-points) and 27 s (bands at 43 k-points) on 16 vCPUs (AMD EPYC).", "r²SCAN single point with band energies (24 atoms, 16 k-points, bands at 11 k-points, spin-polarised): 20 s on 4 vCPUs (AMD EPYC).", "r²SCAN+SOC single point with band energies, 2 runs (24 atoms, 16 k-points): 29 s (with a search for the band edges over many further k-points) and 30 s (bands at 11 k-points) on 16 vCPUs (AMD EPYC).", "Together these used 45 vCPU-minutes."]}}